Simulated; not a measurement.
{"formula": "KNa4SnSb3", "space_group": "P2_1/c", "property": "orbital make-up of the electronic states", "method": {"name": "r²SCAN+rVV10, with Löwdin's projections of the states", "program": "our DFT code", "known_error": "In our tests on 61 crystals, our DFT code and VASP agreed within 0.05 eV on a centre and 1 point on a share nine times in ten, but another choice of orbitals often changes a share by 10 to 60% of itself, and typically moves a centre by 0.1 eV, or by 0.3 for an early metal's d and 0.7 for a metal's p."}, "notes": ["Our DFT code projects the states on free atoms' orbitals, made orthogonal by Löwdin's method, and our own script averages over energy, so counts and shares are approximate.", "A shell's centre is the mean energy of the middle 80% of its filled states, over all its element's atoms, and its marks are the means around their 10% and 90% points. Its count includes its share of the bonds, so a formally empty shell has one too.", "Energies are from the valence-band top, and states are counted down to −17 eV. A shell may have gaps between its marks, so its centre is a mean and needn't be a level. Weight in a distant band can pull a mark far out, and the centre too.", "The shares of the highest filled and the lowest empty state are means over any states that are degenerate with them. Those within 0.3 eV can differ, since a flatter band nearby can outweigh that state.", "The rest of the states lies in shells that aren't named, such as most elements' outer s, or in no orbital, as between the atoms. Most metals' empty p shells aren't projected on, so their neighbours' counts and shares take in part of that weight.", "These states are calculated without spin–orbit coupling, which would split Sb 5p and Sn 5p.", "The remaining notes are on the crystal's structure and ground state.", "Without spin–orbit coupling, a narrow gap in r²SCAN+rVV10 of a compound of Sb, Te, Hg or Tl can be too wide as well as too narrow.", "With spin–orbit coupling a gap in r²SCAN+rVV10 is usually too narrow, so it needn't be nearer the real one than the gap without."], "caution": "The crystal's structure or ground state is in some doubt; see the notes after the results.", "structure": {"cell": {"a": 9.113, "b": 8.237, "c": 17.21, "beta": 121.56}, "sites": [["K", "4e", 0.0905, 0.0225, 0.4128], ["Na", "4e", 0.1614, 0.1629, 0.082], ["Na", "4e", 0.1702, 0.6268, 0.7414], ["Na", "4e", 0.2272, 0.5489, 0.4066], ["Na", "4e", 0.4304, 0.5074, 0.2584], ["Sn", "4e", 0.4799, 0.1528, 0.4098], ["Sb", "4e", 0.1656, 0.2399, 0.7606], ["Sb", "4e", 0.2311, 0.7117, 0.585], ["Sb", "4e", 0.4864, 0.201, 0.5775]], "relaxed_in": "r²SCAN+rVV10", "starting_structure": "a calculated one from the Materials Project"}, "values": {"filled_shells": {"K 3p": {"electrons_per_atom": 6.0, "centre_eV": -14.47, "lower_mark_eV": -14.5, "upper_mark_eV": -14.4}, "Sn 5s": {"electrons_per_atom": 1.4, "centre_eV": -7.64, "lower_mark_eV": -10.3, "upper_mark_eV": -5.5}, "Sn 5p": {"electrons_per_atom": 2.5, "centre_eV": null, "lower_mark_eV": null, "upper_mark_eV": -1.5}, "Sb 5s": {"electrons_per_atom": 1.7, "centre_eV": -8.36, "lower_mark_eV": -9.8, "upper_mark_eV": -5.1}, "Sb 5p": {"electrons_per_atom": 4.2, "centre_eV": -1.38, "lower_mark_eV": -3.5, "upper_mark_eV": -0.4}}, "shares_within_0.3_eV_of_the_valence_band_top_percent": {"Sb 5p": 95, "Sn 5p": 1, "the rest": 4}, "shares_within_0.3_eV_of_the_conduction_band_bottom_percent": {"Sb 5p": 51, "Sn 5s": 21, "Sn 5p": 6, "Sb 5s": 1, "the rest": 21}, "shares_of_the_highest_filled_state_percent": {"Sb 5p": 97, "the rest": 2}, "shares_of_the_lowest_empty_state_percent": {"Sb 5p": 47, "Sn 5s": 22, "Sn 5p": 6, "Sb 5s": 2, "the rest": 23}}, "ground_state": {"method": "r²SCAN+rVV10", "program": "our DFT code", "energy_above_hull_meV_per_atom": 3, "magnetic_order": "none"}, "notes_on_the_results": {"notes": ["Part of Sn 5p lies far down, among the s bands, which pull its lower mark down to −8.6 eV, and can pull its centre too, which comes out at −3.56 eV, so neither is given as a value.", "The highest energy at which K 3p holds most of the states is −14.41 eV, and the next band begins 4.00 eV above that.", "The remaining notes are on the crystal's structure and ground state.", "The ground state's band edges weren't searched for again with spin–orbit coupling, so its gap with that may be too wide."]}, "run_times": {"this_property": ["Our DFT code, r²SCAN+rVV10 single point with density of states (36 atoms, 48 k-points, 168-point k-mesh for the density of states): 3.4 min on 16 vCPUs (AMD EPYC)."]}}